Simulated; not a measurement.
{"material": "amorphous Sn₇₇Si₂₃ oxide", "family": "amorphous oxide semiconductors", "design": {"base": "Sn", "second": "Si", "second_percent": 23, "third": null, "third_percent": 0, "fourth": null, "fourth_percent": 0}, "nominal_atomic_percent": {"O": 66.67, "Si": 7.67, "Sn": 25.67}, "method": "One cell of this glass, which learned potentials quenched from the melt and DFT then relaxed. One cell's values scatter about the glass's. Springs kept the hot anions from pairing. So fast a quench leaves more disorder than a real glass has, and the composition may really crystallise or unmix. VASP then calculated the cells in r²SCAN+rVV10 at one k-point, without spin. A cell counts as relaxed if no force is over 0.15 eV/Å. A learned potential proposes how the ions follow a strain or a field, and directions in which it slides are pinned. That can leave one cell's modulus a fifth too high. The moduli are Voigt's averages, an upper bound. Neighbours are counted within 1.32 times the cation's usual distance to its three nearest anions, and their means are over the cations. The mean bond length averages each kind of bond's median. The formation energy is from the elements' crystals and molecules, whose runs had their own cutoff and k-meshes, with no correction. The electrons' responses are plain r²SCAN's. The spectrum is of independent electrons on a finer mesh, with the empty bands raised by HSE06's shift. Tauc's line is fitted where α is 30,000 to 200,000 per cm, and no gap is given where it ends well below the cells' lowest transitions. The index is at 633 nm, from ε∞ in a finite field, with that spectrum's dispersion.", "check_against_measurements": {"summary": "Against measurements on dense films and bulk glasses of oxides and oxynitrides, this method's mean error, and its root-mean-square error in a change, were: density 1% low and 5% (45 cases); Young's modulus 18% low and 21% (29 cases); index 1% high and 3% (34 cases); dielectric constant κ 3% low and 37% (76 cases); Tauc gap 13% low and 23% (31 cases, and 1 with no value). Over amorphous materials of all sorts, they were 1% high and 2% for 50 bond lengths, and 1% high and 13% for 53 coordination numbers. No formation energy or thermal conductivity was compared.", "properties": {"density": {"bar": "met", "least_change_taken_as_resolved": "12%"}, "Young's modulus": {"bar": "missed, with an error in a change of 21% (23% among films), against a bar of 11% and 64% for predicting no change", "least_change_taken_as_resolved": "26%"}, "refractive index": {"bar": "missed, with an error in a change of 4.1% among films, against a bar of 3.5% and 19% for predicting no change", "least_change_taken_as_resolved": "7%"}, "dielectric constant κ": {"bar": "missed, with an error in a change of 37% (45% among films), against a bar of 15% and 90% for predicting no change", "least_change_taken_as_resolved": "57%"}, "mean bond length": {"bar": "missed, with an error in a change of 2.7% among films, against a bar of 2% and 22% for predicting no change", "least_change_taken_as_resolved": "4%"}, "mean coordination number": {"bar": "missed, with an error in a change of 13% (15% among films), against a bar of 10% and 69% for predicting no change", "least_change_taken_as_resolved": "17%"}}}, "atoms_in_the_cell": {"O": 68, "Si": 8, "Sn": 26}, "density_g_per_cm3": 5.44, "youngs_modulus_gpa": 99.733, "mean_coordination": 5.324, "mean_bond_length_angstrom": 1.982, "formation_energy_ev_per_atom": -1.979, "bulk_modulus_gpa": 89.994, "shear_modulus_gpa": 37.913, "failures": [], "structure_from_the_learned_potential": {"cubic_cell_side_angstrom": 11.052, "positions_angstrom": {"O": [[2.452, 10.401, 6.308], [4.851, 2.927, 7.67], [4.727, 5.721, 0.586], [1.346, 7.787, 6.405], [1.268, 3.349, 8.349], [7.785, 10.456, 5.565], [1.825, 10.972, 3.449], [3.002, 3.818, 5.515], [9.366, 6.123, 1.819], [4.149, 1.888, 2.215], [10.823, 0.285, 1.978], [6.634, 1.994, 6.371], [0.388, 0.585, 7.569], [8.689, 0.038, 8.412], [5.642, 0.345, 8.554], [10.763, 5.028, 10.479], [7.816, 5.962, 4.232], [6.631, 4.104, 1.539], [2.115, 9.333, 0.431], [7.16, 10.089, 10.261], [8.265, 4.019, 5.975], [5.346, 4.779, 9.068], [6.807, 8.982, 7.515], [6.609, 2.54, 3.565], [2.954, 1.465, 7.561], [7.099, 7.345, 0.95], [0.704, 7.991, 2.626], [10.196, 2.241, 9.477], [4.122, 1.367, 4.952], [5.559, 6.253, 3.081], [0.492, 2.873, 0.905], [7.653, 5.356, 10.278], [2.759, 5.442, 8.319], [1.881, 6.238, 4.327], [0.45, 2.418, 5.51], [4.026, 8.393, 8.512], [9.748, 7.243, 6.086], [9.045, 3.484, 0.866], [8.625, 1.123, 0.146], [10.263, 9.18, 7.631], [10.559, 10.622, 4.835], [9.212, 1.982, 3.396], [0.104, 7.082, 8.526], [3.219, 7.039, 2.209], [1.926, 0.856, 0.237], [10.655, 10.255, 10.598], [4.326, 10.042, 2.789], [10.51, 4.57, 3.742], [7.538, 2.972, 8.873], [3.448, 3.334, 10.85], [6.943, 0.358, 2.081], [6.361, 8.228, 4.968], [5.15, 10.299, 5.915], [2.291, 10.496, 9.028], [5.563, 4.335, 5.291], [3.739, 4.407, 2.75], [1.567, 2.664, 3.233], [6.109, 7.424, 9.636], [6.328, 5.993, 7.108], [8.771, 7.672, 9.867], [9.854, 4.357, 8.074], [1.31, 5.415, 1.921], [9.228, 1.617, 6.434], [3.022, 8.486, 4.468], [6.128, 2.031, 0.014], [4.302, 10.615, 10.814], [0.303, 5.022, 6.246], [3.926, 6.675, 6.126]], "Si": [[10.923, 7.756, 7.085], [6.585, 9.439, 5.989], [2.571, 7.345, 5.456], [7.445, 6.96, 10.472], [1.958, 0.149, 7.588], [4.295, 5.847, 2.111], [1.724, 6.754, 2.719], [2.647, 10.579, 10.596]], "Sn": [[7.299, 1.041, 9.612], [10.688, 2.505, 7.461], [7.47, 5.889, 2.219], [9.511, 5.469, 5.289], [9.16, 9.527, 9.565], [5.112, 0.212, 1.529], [3.472, 10.401, 4.542], [9.065, 3.979, 9.906], [8.0, 2.22, 4.968], [3.034, 3.579, 7.509], [5.347, 3.977, 10.908], [0.625, 5.25, 8.668], [1.069, 9.802, 2.004], [1.231, 4.132, 4.666], [7.664, 2.187, 1.712], [4.646, 3.059, 3.988], [6.558, 3.944, 7.276], [5.89, 6.341, 5.126], [9.547, 10.689, 6.507], [4.901, 1.059, 6.828], [10.68, 1.151, 0.074], [10.6, 4.654, 1.507], [4.645, 6.526, 8.321], [2.462, 2.659, 1.345], [0.134, 1.168, 3.863], [5.646, 9.379, 9.115]]}}, "structure_relaxed_by_dft": {"cubic_cell_side_angstrom": 11.033, "positions_angstrom": {"O": [[2.447, 10.39, 6.285], [4.844, 2.931, 7.649], [4.717, 5.724, 0.575], [1.347, 7.764, 6.396], [1.266, 3.343, 8.349], [7.786, 10.452, 5.558], [1.832, 10.956, 3.43], [3.007, 3.815, 5.51], [9.346, 6.109, 1.823], [4.138, 1.884, 2.203], [10.791, 0.274, 1.97], [6.62, 1.977, 6.37], [0.378, 0.589, 7.555], [8.67, 0.046, 8.395], [5.617, 0.351, 8.541], [10.744, 5.029, 10.478], [7.805, 5.944, 4.23], [6.612, 4.091, 1.55], [2.102, 9.302, 0.433], [7.144, 10.071, 10.253], [8.255, 3.995, 5.962], [5.334, 4.777, 9.052], [6.797, 8.981, 7.518], [6.589, 2.525, 3.562], [2.942, 1.467, 7.557], [7.088, 7.333, 0.956], [0.684, 7.976, 2.634], [10.178, 2.244, 9.452], [4.109, 1.37, 4.937], [5.54, 6.252, 3.08], [0.486, 2.859, 0.903], [7.625, 5.341, 10.267], [2.756, 5.444, 8.311], [1.888, 6.223, 4.32], [0.471, 2.411, 5.505], [4.005, 8.386, 8.483], [9.735, 7.224, 6.072], [9.023, 3.474, 0.871], [8.612, 1.12, 0.145], [10.239, 9.155, 7.623], [10.559, 10.602, 4.83], [9.195, 1.975, 3.385], [0.11, 7.074, 8.524], [3.204, 7.043, 2.192], [1.935, 0.852, 0.231], [10.641, 10.238, 10.553], [4.33, 10.023, 2.775], [10.495, 4.556, 3.732], [7.516, 2.97, 8.862], [3.443, 3.335, 10.817], [6.94, 0.34, 2.081], [6.365, 8.217, 4.964], [5.145, 10.283, 5.901], [2.281, 10.465, 9.005], [5.56, 4.331, 5.28], [3.727, 4.405, 2.734], [1.572, 2.656, 3.221], [6.081, 7.418, 9.627], [6.336, 5.988, 7.098], [8.748, 7.652, 9.84], [9.831, 4.375, 8.063], [1.305, 5.4, 1.922], [9.22, 1.618, 6.419], [3.023, 8.472, 4.451], [6.115, 2.019, 0.019], [4.297, 10.565, 10.785], [0.302, 4.995, 6.238], [3.93, 6.662, 6.116]], "Si": [[10.906, 7.737, 7.077], [6.584, 9.432, 5.982], [2.574, 7.333, 5.447], [7.42, 6.949, 10.455], [1.949, 0.147, 7.571], [4.282, 5.85, 2.101], [1.717, 6.745, 2.715], [2.64, 10.545, 10.571]], "Sn": [[7.282, 1.04, 9.589], [10.669, 2.522, 7.44], [7.452, 5.877, 2.218], [9.497, 5.446, 5.282], [9.136, 9.507, 9.542], [5.11, 0.218, 1.515], [3.476, 10.388, 4.525], [9.046, 3.975, 9.891], [7.975, 2.188, 4.961], [3.029, 3.578, 7.505], [5.345, 3.976, 10.89], [0.631, 5.245, 8.676], [1.06, 9.779, 2.005], [1.239, 4.121, 4.653], [7.655, 2.172, 1.72], [4.633, 3.063, 3.98], [6.553, 3.939, 7.258], [5.886, 6.334, 5.117], [9.55, 10.676, 6.505], [4.879, 1.058, 6.815], [10.659, 1.147, 0.063], [10.576, 4.636, 1.516], [4.64, 6.522, 8.307], [2.457, 2.653, 1.33], [0.141, 1.168, 3.853], [5.616, 9.375, 9.111]]}}, "run_times": ["melt and quench on the learned potential PET-MAD-S 1.6 (with VASP's single points, to correct its pressure), 6 runs (99 to 102 atoms): 2,900 to 6,430 s each on 16 vCPUs (AMD EPYC, Intel Xeon).", "r²SCAN+rVV10 relaxation in VASP, 6 runs (99 to 102 atoms): 371 to 914 s each on 16 vCPUs (AMD EPYC, Intel Xeon).", "r²SCAN response to a field in VASP, 4 runs (99 to 102 atoms): 2,129 to 4,061 s each on 16 vCPUs (AMD EPYC, Intel Xeon).", "r²SCAN+rVV10 force constants in VASP, 3 runs (99 to 102 atoms): 898 to 1,051 s each on 16 vCPUs (AMD EPYC).", "r²SCAN+rVV10 elastic constants in VASP, 6 runs (99 to 102 atoms): 1,215 to 2,809 s each on 16 vCPUs (AMD EPYC, Intel Xeon).", "HSE06 levels in VASP, 4 runs (99 to 102 atoms): 283 to 431 s each on 16 vCPUs (AMD EPYC, Intel Xeon).", "r²SCAN optical spectrum in VASP, 4 runs (99 to 102 atoms): 991 to 2,053 s each on 16 vCPUs (AMD EPYC, Intel Xeon).", "a step, with no result: 12,313 s on 16 vCPUs (AMD EPYC)."]}